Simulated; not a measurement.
{"formula": "NiPd8Ga2", "space_group": "C2/m", "property": "magnetocrystalline anisotropy and orbital moments", "method": {"name": "r²SCAN with spin–orbit coupling, in the projected form, by second variation, summed by tetrahedra", "program": "dft", "known_error": "On 20 ferromagnetic metals in our tests, given their measured structures and orders, it had the measured easy direction for 16 and the anisotropy constant within a factor of two for 10, but another order can reverse its sign. r²SCAN has no unique form for spins that can tilt. On 60 random magnets with small cells, in the DFT code but with smearing, older PAW data and coarser k-meshes, the spin–orbit part in its multicollinear form, which we trust less, differed from the projected form's by a median of 21%, and had the other sign for 6. In the projected form, second variation came within 10% of self-consistent runs for 56 of the 58 of those that had both."}, "notes": ["The anisotropy is for 0 K, and includes the dipolar energy. We haven't tested the orbital moments against measurements.", "An element's sites are numbered as they come in the structure.", "The remaining notes are on the crystal's structure and ground state.", "r²SCAN can give a metal moments that are too large, or that the real one lacks, and can choose the wrong order."], "values": {"anisotropy_constant_MJ_per_m3": 0.2, "anisotropy_energy_meV_per_magnetic_atom": 0.2, "easy_axis": "[0.32 0 1]", "hard_axis": "[−0.92 0 1]", "direction_is_clear_of_the_k_point_error": true, "spin_magnetisation_T": 0.1, "orbital_moments_μB": {"spins along [0.32 0 1]": {"Ni": 0.071, "Pd2": 0.005, "Pd4": 0.009}, "spins along b": {"Ni": 0.073, "Pd2": 0.004, "Pd4": 0.005}}}, "structure": {"cell": {"a": 13.53, "b": 4.039, "c": 6.181, "beta": 109.3}, "sites": [["Ni", "2a", 0, 0, 0], ["Pd", "4i", 0.1029, 0, 0.4629], ["Pd", "4i", 0.1744, 0, 0.9293], ["Pd", "4i", 0.3472, 0, 0.7854], ["Pd", "4i", 0.4603, 0, 0.264], ["Ga", "4i", 0.2842, 0, 0.3409]], "relaxed_in": "r²SCAN", "starting_structure": "a calculated one from the Alexandria database"}, "ground_state": {"method": "r²SCAN", "program": "dft", "energy_above_hull_meV_per_atom": 48, "magnetic_order": "ferromagnetic"}, "notes_on_the_results": {"notes": ["Spin–orbit coupling is added to the collinear state by second variation. In r²SCAN the spin moments within atomic spheres are Ni 1.16, Pd2 0.05, Pd4 0.06 μB.", "The easiest direction is [0.32 0 1]. Spins along b cost 0.198 meV per magnetic atom more, and along [−0.92 0 1], the hardest, 0.362. The barrier between the first two is K = 0.199 MJ/m³, to within about 0.020 from the k-points and how they are summed.", "In meV per magnetic atom, the energy along b less that along [0.32 0 1] is made of +0.175 from spin–orbit coupling in second variation with smearing, +0.027 from removing the smearing and −0.003 from the dipolar fields between the atoms (without a sample's shape). Half the change in each element's spin–orbit energy is Ni −0.012, Pd +0.188, Ga −0.002. That splits what two elements cause together equally between them, and would add up to the first part if second order were exact.", "Orbital moments are means over a site's atoms, projected on orthogonalised (Löwdin) atomic orbitals, in second variation, and positive where parallel to the atom's spin.", "The anisotropy field 2|K|/M would be 5.2 T and the hardness 5.20, but no field, magnetic hardness or energy product is given as a value where μ₀M is under 0.2 T.", "The dipolar part is summed over the spin density of the run without spin–orbit coupling. It leaves out each atom's field on itself, taking an atom to be all the points that lie nearest to it.", "In its projected form, r²SCAN sees the spin density only along the direction that is being tested, so a tilt of the spins away from that direction has no exchange field.", "The finest k-mesh has 1,944 points. The directions' energies are summed on it by tetrahedra, which have no smearing but converge more slowly with the k-mesh. The density, the spin and orbital moments and the elements' shares have a Gaussian smearing of 0.1 eV. The PAW data and the cutoff, of 528 eV, are the defaults of the DFT code."]}, "run_times": {"this_property": ["r²SCAN single point (11 atoms, 243 k-points, spin-polarised): 29 s on 8 vCPUs (Intel Xeon).", "NumPy and SciPy, dipolar sum over the spin density: 4 s on 8 vCPUs (Intel Xeon).", "r²SCAN single point with force-theorem magnetic anisotropy, continued from the converged state (11 atoms, 243 k-points, 1,944-point k-mesh for the non-self-consistent bands, spin-polarised): 4.3 min on 8 vCPUs (Intel Xeon).", "Together these used 39 vCPU-minutes."]}}